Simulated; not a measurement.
{"formula": "CrF2", "space_group": "P2_1/c", "property": "relaxed structure and ground state", "method": {"name": "PBE0", "program": "dft", "in_general": "The crystal is relaxed with density functional theory in a plane-wave PAW code, using PBE0, a hybrid functional with a quarter of exact exchange, with spin. DFT starts from a learned potential's guess (PET-MAD or PET-OMat) where that lies near the starting structure, and from the starting structure too where the guess goes far. A few collinear magnetic orders are tried wherever a moment survives, and the relaxation keeps the starting symmetry unless such an order lowers it. All this is at 0 K, for perfectly ordered crystals, without zero-point energy, spin–orbit coupling, a Hubbard U or long-range dispersion forces. Here r²SCAN relaxes each crystal first and searches its magnetic orders. PBE0 then relaxes it again on a coarser k-mesh, and its energy is corrected to the usual mesh by the change that r²SCAN shows between the two. In HSE06, where we tested it, that leaves an error of about 2 meV per atom in an insulator, and up to 20 in a metal. Where both functionals give a crystal no moments and a gap of over 0.15 eV, and r²SCAN shows that the coarser mesh displaces its structure, that is corrected in the same way."}, "structure": {"cell": {"a": 3.591, "b": 4.725, "c": 5.537, "beta": 121.5}, "sites": [["Cr", "2a", 0, 0, 0], ["F", "4e", 0.2394, 0.2029, 0.7959]], "relaxed_in": "PBE0", "starting_structure": "a measured one from the Crystallography Open Database", "before_relaxation": {"space_group": "P2_1/c", "cell": {"a": 3.505, "b": 4.718, "c": 5.561, "beta": 122.27}, "sites": [["Cr", "2a", 0, 0, 0], ["F", "4e", 0.253, 0.203, 0.797]]}}, "values": {"volume_Å3_per_atom": 13.35, "density_g_per_cm3": 3.73, "formation_energy_eV_per_atom": -2.808, "band_gap_eV": 4.76, "least_direct_gap_eV": 4.79, "magnetic_order": "antiferromagnetic", "net_spin_moment_μB_per_formula_unit": 0.0, "largest_atomic_spin_moment_μB": 3.13}, "measured": ["Measured at an unlisted temperature: a = 3.505 Å, b = 4.718 Å, c = 5.561 Å and β = 122.27° (Wyckoff, Crystal Structures, volume 1, 1963; COD 9009095). The relaxed volume is 3.0% larger. In the measured cell, the relaxed fractional coordinates put every atom within 0.05 Å of its measured place."], "notes_on_the_results": {"notes": ["Relaxed CrF₂: space group P2_1/c, 6 atoms in the primitive cell, 13.35 Å³ per atom, 3.73 g/cm³", "Neighbours: Cr has 6 F (2 at 1.98, 2 at 1.99 and 2 at 2.54 Å) [CrF₆ octahedron, uneven bonds, angles 76 to 104°]. F has 3 Cr (1 at 1.98, 1 at 1.99 and 1 at 2.54 Å, the nearest two 133° apart). The shortest Cr–Cr distance is 3.59 Å.", "The strongest bonds, judged by their lengths, form layers, but the longer bonds between those, of which the shortest is Cr–F at 2.54 Å, add up to enough for the network to count as three-dimensional. They wouldn't if all were about 0.1 Å longer, so calling it three-dimensional says little about how firmly the layers hold.", "Formation energy: −2.808 eV per atom, from antiferromagnetic bcc Cr (space group Im-3m) and F₂ molecules.", "Magnetism: antiferromagnetic, with no net moment. Spins are parallel out to 3.59 Å, and opposed in half of the Cr–Cr pairs at 3.64 Å and in half at 3.97 Å. The spins form alternating (011) layers, 3.3 Å apart. The moments within atomic spheres, whose radii are about 0.4 of each atom's shortest bond and so grow with it, are Cr ±3.12, F ±0.02 μB. r²SCAN searched the magnetic orders from 11 collinear starts, and its best with opposed spins was then relaxed in PBE0, as were parallel spins. In PBE0 it lies 4.5 meV per Cr below them. In r²SCAN itself, the best order with opposed spins lies 1.4 meV per Cr above parallel spins.", "r²SCAN had relaxed the crystal to 13.03 Å³ per atom.", "Band gap (PBE0): 4.76 eV, indirect. The least direct gap is 4.79 eV. That is in the zone of the magnetic cell, which is twice as large as the crystal's primitive cell and folds its bands. On this structure r²SCAN's gap is 1.70 eV, and its least direct gap is 1.79 eV."]}, "run_times": {"this_calculation": ["r²SCAN single point, 20 runs (spin-polarised): from 5 s (6 atoms, 90 k-points, light settings) to 23 s (12 atoms, 48 k-points, light settings) on 4 vCPUs, summing to 3.3 min.", "r²SCAN single point, 2 runs (spin-polarised): 7 s (24 atoms, 24 k-points, light settings) and 12 s (12 atoms, 256 k-points) on 16 vCPUs (Intel Xeon).", "r²SCAN relaxation (6 atoms, 112 k-points, spin-polarised, 9 steps): 16 s on 4 vCPUs (AMD EPYC).", "r²SCAN relaxation, 4 runs (spin-polarised): from 4 s (6 atoms, 480 k-points, 2 steps) to 17 s (24 atoms, 128 k-points, 5 steps) on 16 vCPUs (AMD EPYC), summing to 42 s.", "PBE0 single point, 2 runs (spin-polarised): 8 s (6 atoms, 72 k-points) and 46 s (12 atoms, 36 k-points) on 16 vCPUs.", "PBEsol+U single point, 4 runs (spin-polarised): from 4 s (6 atoms, 36 k-points) to 5 s (12 atoms, 16 k-points) on 4 vCPUs (AMD EPYC), summing to 19 s.", "PBEsol+U search for the lowest filling of the orbitals, 2 runs (spin-polarised, light settings): 6 s (12 atoms, 16 k-points) and 10 s (6 atoms, 36 k-points) on 4 vCPUs (AMD EPYC).", "PBE0 single point, 2 runs (spin-polarised): 21 s (6 atoms, 72 k-points) and 63 s (12 atoms, 36 k-points) on 16 vCPUs (AMD EPYC).", "PBE0 relaxation, 2 runs (spin-polarised, 7 steps): 44 s (6 atoms, 72 k-points) and 61 s (12 atoms, 36 k-points) on 16 vCPUs (AMD EPYC).", "r²SCAN single point with band energies, 3 runs (12 atoms, 256 k-points, spin-polarised): from 7 s (bands at 38 k-points) to 15 s (bands at 215 k-points) on 16 vCPUs (AMD EPYC), summing to 30 s.", "PBE0 single point with band energies (12 atoms, 54 k-points, bands at 4 k-points, spin-polarised): 23 s on 16 vCPUs (AMD EPYC).", "Together these used 1.9 vCPU-hours."]}}